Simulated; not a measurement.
{"formula": "Ba2CoWO6", "space_group": "Fm-3m", "property": "vacancy", "of": {"defect": "O vacancy", "charge": 0}, "method": {"name": "r²SCAN+U (U = 2.3 eV on Co and 3 eV on W) supercell, relaxed in a fixed cell", "program": "dft", "known_error": ""}, "notes": ["It is in an antiferromagnetic supercell of 80 atoms that repeats every 11.5 Å.", "With a U, the energy of elemental O has a shift that is fitted to measured formation enthalpies.", "In the compound the chemical potential of O is at most its element's, and wherever it is lower, the vacancy costs less by as much.", "Only the neutral defect was calculated, though in a crystal with a gap a charged one may cost less.", "The values leave out spin–orbit coupling.", "The remaining notes are on the crystal's structure and ground state.", "In our tests on oxides, the gap in r²SCAN with a U missed measured ones by 0.5 eV on average, and was about as often too wide as too narrow.", "r²SCAN+U can choose the wrong magnetic order, or give one to a crystal that really has none."], "caution": "Some of these results are doubtful; see the notes after them.", "structure": {"cell": {"a": 8.126}, "sites": [["Ba", "8c", 0.25, 0.25, 0.25], ["Co", "4a", 0, 0, 0], ["W", "4b", 0.5, 0.5, 0.5], ["O", "24e", 0.2627, 0, 0]], "relaxed_in": "r²SCAN+U (U = 2.3 eV on Co and 3 eV on W)", "starting_structure": "a measured one from the Crystallography Open Database"}, "values": {"formation_energy_with_its_atom_put_in_its_element_eV": 5.91, "element_as": "O₂'s fitted energy", "change_of_net_moment_muB": 0.0}, "ground_state": {"method": "r²SCAN+U", "program": "dft", "energy_above_hull_meV_per_atom": 0, "magnetic_order": "antiferromagnetic"}, "notes_on_the_results": {"notes": ["Those differ slightly, which adds to the error of any difference between the runs, and can by itself fail a check.", "A magnetic order or a slight distortion makes its O atoms unlike, and this is the cheapest that was calculated.", "Relaxing moves the nearest atoms: 1 W by 0.15 Å outwards; 1 Co by 0.04 Å outwards.", "The crystal's gap in r²SCAN+U is 2.71 eV, and the vacancy leaves 5.0 electrons in it, about 0.6 eV above the valence band, and 4.0 electrons in it, about 1.8 eV above the valence band.", "Taken as a simple anion's, the vacancy frees two electrons. A U can hold them on single atoms, so relaxations were started with them on chosen atoms, and with none chosen. In the lowest, they go mainly to 1 Co at 6.0 Å from the empty site. The moment within that atom's sphere is 2.0 μB, against 2.6 in the crystal. Of the three starts, one ended in that state. The start on 1 Co at 2.1 Å and 1 Co at 4.5 Å ended with them on 1 Co at 4.5 Å, 0.04 eV higher, and with a net moment of 2.0 μB in the cell against the lowest's 0.0. The start on 2 Co at 4.5 Å ended with them on 2 Co at 4.5 Å, 0.49 eV higher. Other placements may be lower.", "A learned potential (PET-OMat) gave DFT its first guesses, and found no other low minimum by pushing the atoms around this vacancy. Also relaxed: another O, at the same energy (its largest move is W's 0.14 Å and its highest filled level lies about 1.9 eV above the valence band)."]}, "run_times": {"this_property": ["The learned potential PET-OMat, relaxations of a supercell with a vacancy (79 atoms, 2 defect positions): 43 s on 16 vCPUs (Intel Xeon).", "r²SCAN+U single point, 5 runs (spin-polarised): from 12 s (20 atoms, 64 k-points) to 3.7 min (79 atoms, 6 k-points) on 16 vCPUs (AMD EPYC), summing to 12 min.", "r²SCAN+U single point (20 atoms, 24 k-points, spin-polarised): 19 s on 4 vCPUs (AMD EPYC).", "r²SCAN+U relaxation in a fixed cell, 6 runs (6 k-points, spin-polarised): from 1.8 min (80 atoms, 6 steps) to 4.8 min (79 atoms, 10 steps) on 16 vCPUs (AMD EPYC), summing to 21 min.", "r²SCAN+U relaxation in a fixed cell (79 atoms, 6 k-points, spin-polarised, 10 steps): 32 min on 16 vCPUs (AMD EPYC).", "Together these used 17 vCPU-hours.", "Its runs, timed or not, include those on the perfect crystal, but not any shared ones behind its element's energy."]}}